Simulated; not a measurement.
{"formula": "NaPbYBr6", "space_group": "P-31c", "property": "electric field gradients and quadrupole couplings", "method": {"name": "r²SCAN+rVV10", "program": "dft", "known_error": "In our tests on 74 crystals, 83 quadrupole couplings of various elements lay typically 10% from the measured ones, and within 25% four times in five, though small ones can be far off."}, "notes": ["The gradients are for atoms at rest. Vzz is the tensor's principal value of largest size. A coupling is the size of eQVzz/h, for the isotope's tabulated quadrupole moment Q (Stone, IAEA, INDC(NDS)-0833, 2021).", "Spin–orbit coupling is left out, which can move the gradients at and beside Pb. In our tests it moved some heavy elements' by next to nothing, and Bi's in Bi₂Se₃ by over half.", "We haven't compared a gradient at Pb with measurement, so the known error doesn't cover it.", "The remaining notes are on the crystal's structure and ground state.", "The gap of a halide in r²SCAN+rVV10 is typically 25 to 35% too narrow, by our tests.", "With spin–orbit coupling a gap in r²SCAN+rVV10 is usually too narrow, so it needn't be nearer the real one than the gap without."], "values": {"sites": {"Na": {"Vzz_1e21_V_per_m2": 0.049, "asymmetry": 0.0, "isotope": "23Na", "quadrupole_coupling_size_MHz": 0.124, "highest_NQR_line_MHz": 0.062}, "Pb": {"Vzz_1e21_V_per_m2": 1.47, "asymmetry": 0.0}, "Y": {"Vzz_1e21_V_per_m2": 0.045, "asymmetry": 0.0}, "Br": {"Vzz_1e21_V_per_m2": 14.8, "asymmetry": 0.66, "Vzz_axis": "at 34° to its shortest bond (to Y)", "isotope": "79Br", "quadrupole_coupling_size_MHz": 110, "highest_NQR_line_MHz": 59.1}}}, "structure": {"cell": {"a": 7.248, "c": 12.929}, "sites": [["Na", "2c", "1/3", "2/3", 0.25], ["Pb", "2b", 0, 0, 0], ["Y", "2d", "2/3", "1/3", 0.25], ["Br", "12i", 0.0113, 0.357, 0.6261]], "relaxed_in": "r²SCAN+rVV10", "starting_structure": "a calculated one from the Alexandria database"}, "ground_state": {"method": "r²SCAN+rVV10", "program": "dft", "energy_above_hull_meV_per_atom": 21, "magnetic_order": "none"}, "notes_on_the_results": {"notes": ["By Löwdin's projections, Br's p orbital along the axis of Vzz holds 1.72 electrons, and the two across it 1.88 each on average. These counts move charge from anions to cations, so they compare only between sites with like neighbours, and to about 0.03 electron. In our tests an imbalance of under 0.2 electron followed the gradient poorly."]}, "run_times": {"this_property": ["r²SCAN+rVV10 single point with electric field gradients (18 atoms, 75 k-points): 9 s on 16 vCPUs (Intel Xeon).", "r²SCAN+rVV10 single point (18 atoms, 75 k-points): 13 s on 16 vCPUs (Intel Xeon).", "Together these used 5.9 vCPU-minutes."]}}